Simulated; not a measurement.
{"property": "core-level binding energies and their shifts (XPS)", "surface": "hydroxylated monoclinic HfO₂(-111), with 2.3 terminal OH and 2.3 bridging OH per nm²", "species": "pyrrole (pyrrole), adsorbed whole. 1 of its C is bonded to 1 Hf of the surface. It donates 1 hydrogen bond.", "structure_from": "r²SCAN+rVV10 in our DFT code relaxed it, after a search with a learned potential. It's the lowest structure found in which the adsorbate stays whole, and its reactions, which may lead lower, weren't searched for. In that functional it lies at -1.09 eV from the clean slab and the free adsorbate.", "series": ["Core levels after adsorption of aromatic rings on hydroxylated monoclinic HfO₂(-111), with 2.3 terminal OH and 2.3 bridging OH per nm², changing the ring", "Core levels after adsorption of pyrrole on hydroxylated crystalline oxides, changing the oxide", "Core levels after adsorption of pyrrole on the metals, nitrides and oxides that meet in selective deposition, changing the surface", "Core levels after adsorption of pyrrole on monoclinic HfO₂(-111), changing how the surface is ended"], "slab": "The slab was cut from the bulk crystal, with 3 trilayers, of which the lowest is held. Water was split on it, at places that were sought with the learned potential PET-MAD and ranked in r²SCAN+rVV10. Its back has the same ending, which is held too. Here its cell has 17 H, 78 O, 36 Hf, 4 C and N in all, on 1.31 nm², which makes 0.76 of the added species per nm². A terminal OH can lean over to bridge two Hf at almost no change of energy, so an adsorbate can move it. On the like face of ZrO₂ every OH is bridging.", "definition": "A binding energy is the energy that takes one electron out of that atom's core shell, with the other electrons relaxed and the nuclei held, as in the main line of an X-ray photoelectron spectrum (XPS). It counts from the clean face's vacuum level, with the substrate's own lines held where they are on the clean face, as spectra are aligned in practice. A measured spectrum counts from the sample's Fermi level, and so lies several eV lower, so it's the distances between the lines here, the substrate's included, that compare with one. A shift is this line less the other, so that a positive one is a higher binding energy. Its initial-state part is the change in the depth of the shell's Kohn–Sham level without a hole, and its final-state part is the rest, which is negative where the hole is better screened. Satellites, multiplets and vibrations are left out.", "method": "Plane-wave PAW DFT in VASP 6.6.1, in r²SCAN, HSE06 and PBEsol, all on that one structure, with a cutoff of 450 eV, real-space projectors, Gaussian smearing of 0.05 eV, the Γ point, and the Coulomb kernel cut off across the vacuum. The PAW files are H, O, Hf_sv_GW, C and N_GW. Each energy is the difference of two self-consistent total energies, with and without the hole (ΔSCF). The hole is spherical and has no spin, and the rest of the core is frozen. The runs have no spin. The electron leaves the slab. Our own classical correction turns the thin slab, with a hole in every cell, into a thick solid with one hole. It treats the hole as a charge in a layered dielectric (after Komsa and Pasquarello, Phys. Rev. Lett. 110, 095505, 2013), whose permittivity is the slab's own answer to a field in r²SCAN. With a hole the bands' fillings are held, with few or no empty bands, so VASP's warnings of too few bands and of their order are expected. The energy is minimised until a step gains under 3 meV, or for at most 16 steps (twice, if those still gain over 30), in PBEsol from the ground state's orbitals, and then in each other functional from the last one's. That aims at the state which grows out of the ground state, though where the hole pulls an empty level down, electrons can drift into it. Charges are Bader's, from critic2, and count the hole's own. They're only a rough guide to a shift, since a hole makes its atom's basin swell, and the border between two atoms of one element moves easily. So a species' gain of Bader electrons overstates what the hole draws from the slab, most of all where its atom is bonded to the surface. A bond here is a distance within about 0.4 Å of the sum of two covalent radii.", "scale": "The calculation gives only differences, so each functional is made to match one measured line of each element, which no shift depends on: C 1s at 290.84 eV in CH4 gas (as given by Wang and Chong, 2025); N 1s at 405.52 eV in NH3 gas (as given by Jana and Herbert, 2023); Hf 4f7/2 at 14.2 eV from the Fermi level in hafnium (as given by the X-Ray Data Booklet), with HSE06 made to match r²SCAN on HfCl4 gas instead; O 1s at 539.9 eV in H2O gas (as given by Ozaki et al., 2016). ", "known_errors": "Our lab check was on OH, water and small molecules on oxides, half of them on TiO₂. r²SCAN missed 14 measured shifts between two lines of one element in one sample by 0.30 eV on average, or 11% of their mean size (HSE06 by 0.31 eV and PBEsol by 0.29 eV), and by 1.1 at most, and had the right sign in 14 of the 14 of 0.2 eV or more. It missed 4 distances between lines of unlike elements by 0.34 eV on average, or 0.16% (HSE06 by 0.26 eV and PBEsol by 0.53 eV), and by 0.5 at most. That met our own marks. It had no case like this one, with such a species on this sort of substrate, so these values' errors may be larger. A transition metal's own line in a compound is less sure: r²SCAN missed 6 measured shifts of Ti, Cr, Fe and Co between gases by 0.45 eV on average, or 18% (HSE06 by 0.30 eV). The scale of Hf is set in a metallic crystal, and carries over to other materials less well. On such scales r²SCAN's binding energies of gases were off from measurements by -0.1 to +0.1 eV for Sn, -1.2 to -0.3 eV for Ti, -1.1 to -0.3 eV for Cr, +0.3 to +0.4 eV for Fe and +0.2 to +0.9 eV for Co (at most 0.3%), and no other element was tested. A distance between such a line and another element's has that error too, and shifts between like compounds should be surer. On the molecules by which we chose the PAW files, r²SCAN's shifts differed on average from those of all-electron PySCF, whose whole core relaxes, by 0.05 eV for C (1%; 10 molecules; 0.03 eV in the final-state part alone), 0.04 eV for N (1%; 8 molecules; 0.02 eV in the final-state part alone), 0.04 eV for Hf (2%; 3 molecules; 0.25 eV in the final-state part alone) and 0.03 eV for O (2%; 8 molecules; 0.05 eV in the final-state part alone). In tests on a few insulators and semiconductors, a line moved by 0.03 eV on average and 0.16 at most with the holes twice as far apart, at the same coverage (21 holes, in PBEsol); by 0.03 eV on average and 0.10 at most with a thicker slab (9 holes, in PBEsol); by 0.01 eV on average and 0.08 at most with a finer k-mesh (15 holes, in PBEsol); by 0.03 eV on average and 0.13 at most with a cutoff of 600 eV and exact projectors (9 holes, in r²SCAN). Between our thin slabs of one compound, the distance of the substrate's own lines from each other varies by up to about 0.4 eV (0.7 in SrTiO₃). No shift of a surface species from a free molecule was checked against measurements, and such a one also has the error of the face's vacuum level. The lines are for this coverage, and include the field of the species in the other cells. In three PBEsol tests outside metals, a quarter of the coverage moved a line by 0.14 to 0.37 eV, or 14 to 27% of the species' change to the vacuum level. A line also depends on its structure: bonds 0.02 Å shorter moved one molecule's Hf 4f by 0.22 eV.", "substrate": {"about": "Its own lines are of a hole on one atom near the clean slab's middle, which is only 5 Å under its outermost atoms, moved by their initial-state shifts to the mean of that element's atoms there.", "binding_energy_eV": {"Hf 4f7/2": {"r²SCAN": 21.33, "HSE06": 21.31, "PBEsol": 20.97}, "O 1s": {"r²SCAN": 535.2, "HSE06": 535.2, "PBEsol": 535.35}}, "standard_deviation_of_those_atoms'_levels_in_r²SCAN_eV": {"Hf": 0.05, "O": 0.21}, "electronic_permittivity_in_the_slab's_middle_in_r²SCAN": 4.5, "change_of_the_vacuum_level_from_the_clean_face's_in_r²SCAN_eV": -0.18}, "lines": [{"line": "C 1s", "atom": "C1", "which_is": "C in pyrrole, bonded to H, N and C, and to Hf of the surface", "atoms_like_it_with_itself": 1, "bond_lengths_ang": {"H": [1.08], "N": [1.38], "C": [1.39], "surface Hf": [2.74]}, "height_over_the_clean_face's_outermost_heavy_atom_ang": 1.1, "binding_energy_eV": {"r²SCAN": 290.16, "HSE06": 290.21, "PBEsol": 290.2}, "shifts": [{"from": "free pyrrole's C bonded to H, N and C", "eV": {"r²SCAN": -0.6, "HSE06": -0.6, "PBEsol": -0.64}, "initial-state_part_in_r²SCAN_eV": 0.7, "final-state_part_in_r²SCAN_eV": -1.3}], "in_r²SCAN": {"bader_charge_without_and_with_the_hole_e": [0.12, -0.85], "species'_gain_of_bader_electrons_with_the_hole": 0.15, "correction_for_the_hole's_images_already_included_eV": 2.72}}, {"line": "N 1s", "atom": "N2", "which_is": "N in pyrrole, bonded to H and 2 C", "atoms_like_it_with_itself": 1, "bond_lengths_ang": {"H": [1.03], "C": [1.35, 1.38]}, "hydrogen_bonds": ["donated to O, 1.79 Å from the H"], "height_over_the_clean_face's_outermost_heavy_atom_ang": 1.2, "binding_energy_eV": {"r²SCAN": 405.13, "HSE06": 405.17, "PBEsol": 405.12}, "shifts": [{"from": "free pyrrole's N bonded to H and 2 C", "eV": {"r²SCAN": -1.05, "HSE06": -1.02, "PBEsol": -1.12}, "initial-state_part_in_r²SCAN_eV": 0.44, "final-state_part_in_r²SCAN_eV": -1.49}], "in_r²SCAN": {"bader_charge_without_and_with_the_hole_e": [-1.38, -1.27], "species'_gain_of_bader_electrons_with_the_hole": 0.15, "correction_for_the_hole's_images_already_included_eV": 2.72}}, {"line": "C 1s", "atom": "C3", "which_is": "C in pyrrole, bonded to H, N and C", "atoms_like_it_with_itself": 1, "bond_lengths_ang": {"H": [1.08], "N": [1.35], "C": [1.39]}, "height_over_the_clean_face's_outermost_heavy_atom_ang": 1.6, "binding_energy_eV": {"r²SCAN": 290.32, "HSE06": 290.39, "PBEsol": 290.32}, "shifts": [{"from": "free pyrrole's C bonded to H, N and C", "eV": {"r²SCAN": -0.44, "HSE06": -0.42, "PBEsol": -0.52}, "initial-state_part_in_r²SCAN_eV": 0.87, "final-state_part_in_r²SCAN_eV": -1.31}], "in_r²SCAN": {"bader_charge_without_and_with_the_hole_e": [0.3, -0.74], "species'_gain_of_bader_electrons_with_the_hole": 0.14, "correction_for_the_hole's_images_already_included_eV": 2.74}}, {"line": "C 1s", "atom": "C4", "which_is": "C in pyrrole, bonded to H and 2 C", "atoms_like_it_with_itself": 2, "bond_lengths_ang": {"H": [1.08], "C": [1.39, 1.4]}, "height_over_the_clean_face's_outermost_heavy_atom_ang": 1.7, "binding_energy_eV": {"r²SCAN": 289.36, "HSE06": 289.4, "PBEsol": 289.4}, "shifts": [{"from": "free pyrrole's C bonded to H and 2 C", "eV": {"r²SCAN": -0.52, "HSE06": -0.53, "PBEsol": -0.58}, "initial-state_part_in_r²SCAN_eV": 0.75, "final-state_part_in_r²SCAN_eV": -1.27}], "in_r²SCAN": {"bader_charge_without_and_with_the_hole_e": [0.11, -1.21], "species'_gain_of_bader_electrons_with_the_hole": 0.13, "range_of_the_like_atoms'_initial-state_shifts_from_this_one_eV": [0.0, 0.17], "correction_for_the_hole's_images_already_included_eV": 2.76}}, {"line": "Hf 4f7/2", "atom": "Hf5", "which_is": "surface Hf bonded to 6 O, and to C of the species", "atoms_like_it_with_itself": 1, "bond_lengths_ang": {"O": [2.05, 2.06, 2.14, 2.17, 2.18, 2.2], "species C": [2.74]}, "height_over_the_clean_face's_outermost_heavy_atom_ang": -1.6, "binding_energy_eV": {"r²SCAN": 21.5, "HSE06": 21.5, "PBEsol": 21.14}, "shifts": [{"from": "the substrate's own line", "eV": {"r²SCAN": 0.17, "HSE06": 0.2, "PBEsol": 0.17}, "initial-state_part_in_r²SCAN_eV": 0.19, "final-state_part_in_r²SCAN_eV": -0.02}], "in_r²SCAN": {"bader_charge_without_and_with_the_hole_e": [2.63, 2.73], "correction_for_the_hole's_images_already_included_eV": 2.37}}], "agreement_of_the_functionals": {"shifts_whose_sign_they_agree_on": 5, "shifts_whose_sign_they_disagree_on": 0, "their_mean_span": "0.07 eV, or 12% of the shifts' mean size"}, "clean_face's_top_atoms'_binding_energies_in_r²SCAN_eV": ["Hf bonded to 7 O, 1.9 Å deep: 21.28", "Hf bonded to 7 O, 2.2 Å deep: 21.59", "Hf bonded to 6 O, 1.9 Å deep: 21.52"], "structure": {"about": "In Å, with z along the outward normal. The atoms with lines are numbered, and the rest of the species and the slab's nearest atoms follow.", "cell_ang": [[11.87, 0.0, 0.0], [-4.945, 11.033, 0.0], [0.0, 0.0, 23.0]], "atoms": ["C1 0.00 0.00 0.00", "N2 0.82 1.11 0.13", "C3 0.07 2.18 0.49", "C4 -1.24 1.77 0.64", "Hf5 0.31 -0.22 -2.71", "C -1.29 0.40 0.34", "H -2.16 -0.23 0.35", "H -2.08 2.41 0.90", "H 0.53 3.15 0.61", "H 1.82 1.16 -0.13", "H 0.43 -0.99 -0.06", "O 3.35 1.33 -1.05", "O 1.30 -1.16 -4.23", "O 1.60 1.37 -3.02", "H 2.64 -0.32 -1.36", "O -1.47 -0.20 -3.90", "O -0.61 -2.17 -2.43", "O 2.09 -1.03 -1.75", "O -0.76 1.67 -2.37", "H -2.16 -2.46 -0.59", "H 4.19 1.29 -0.59", "H -3.07 3.43 -1.35", "O -2.97 -2.38 -1.10", "H -1.51 4.91 -0.59", "O -3.60 2.68 -1.75", "O -2.31 4.97 -1.11", "Hf 3.06 -2.03 -3.35", "Hf -2.68 -1.79 -3.03", "Hf 0.48 3.20 -3.04", "Hf -2.56 1.65 -3.34", "Hf 3.58 1.90 -3.04", "O 0.21 0.39 -6.22", "O -3.77 0.06 -2.83"]}, "run_times": ["the ground state of a slab in VASP, in PBEsol and then r²SCAN and then HSE06, with its answer to a field (136 atoms): 3,322 s on 16 vCPUs (AMD EPYC).", "a core hole of a slab in VASP, in PBEsol and then r²SCAN and then HSE06, 5 runs (136 atoms): 1,473 to 2,662 s each on 16 vCPUs (AMD EPYC, Intel Xeon)."]}